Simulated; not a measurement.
{"formula": "Cs4U3Si4O17", "space_group": "Cm", "property": "effective masses", "method": {"name": "r²SCAN+U without spin–orbit coupling or phonons, as the bare bands' conductivity masses, averaged over each edge's carriers at 300 K", "program": "The DFT code and BoltzTraP2 26.3.1"}, "notes": ["A carrier's mass is the harmonic mean over directions.", "The distance to the next band is the least at one k-point, among the states within 0.1 eV of the edge.", "A density-of-states mass is that of one band with both spins which would hold as many carriers.", "The moments are held in their order, which a real crystal may have lost at 300 K. Another order, even of nearly the same energy, can halve or double a heavy mass.", "Values are capped at 50 mₑ. A heavier mass is only rough, and the interpolation's noise can make it far too light.", "These masses can depend strongly on the U, and with the same U two codes differed by a quarter in one of our tests. Real carriers in such a crystal may hop as small polarons, which are left out.", "In reality an actinide's 5f bands are much changed by spin–orbit coupling and by correlation, which are left out, so the figures for any edge that is made of them are only a rough guide.", "Coordinates of k are in the reciprocal axes of the conventional cell.", "The remaining notes are on the crystal's structure and ground state.", "The ground state's moments on uranium are the spins alone, without the orbital moments that spin–orbit coupling brings. The real moments on uranium, and their order, may be quite different, or they may vanish.", "In our tests on UO₂, CeO₂ and CeF₃, the gap in r²SCAN+U was about 1 to 3 eV too narrow (against the measured gaps in Chen and Kaltsoyannis, J. Phys. Chem. C 126, 11426, 2022; Lukens et al., Chemical Science, 2023; and Itoh et al., Journal of Luminescence, 2009).", "With spin–orbit coupling a gap in r²SCAN+U is usually too narrow, so it needn't be nearer the real one than the gap without.", "r²SCAN+U can choose the wrong magnetic order, or give one to a crystal that really has none.", "With a U, an order of the f orbitals can distort a crystal far more than it really does."], "caution": "Some of these results are doubtful; see the notes after them.", "structure": {"cell": {"a": 11.616, "b": 7.567, "c": 11.966, "beta": 107.44}, "sites": [["Cs", "2a", 0, 0, 0], ["Cs", "2a", 0.0304, 0, 0.5941], ["Cs", "2a", 0.3283, 0, 0.4366], ["Cs", "2a", 0.3634, 0, 0.0348], ["U", "2a", 0.6297, 0, 0.8283], ["U", "2a", 0.6808, 0, 0.5176], ["U", "2a", 0.7306, 0, 0.204], ["Si", "4b", 0.019, 0.2068, 0.2846], ["Si", "4b", 0.3406, 0.2058, 0.7505], ["O", "2a", 0.0639, 0, 0.3053], ["O", "2a", 0.2934, 0, 0.7332], ["O", "2a", 0.587, 0, 0.6443], ["O", "2a", 0.6737, 0, 0.003], ["O", "2a", 0.7751, 0, 0.4028], ["O", "4b", 0.0564, 0.2982, 0.4136], ["O", "4b", 0.0893, 0.2963, 0.2003], ["O", "4b", 0.2721, 0.2998, 0.8352], ["O", "4b", 0.3034, 0.2957, 0.6217], ["O", "4b", 0.3742, 0.2915, 0.2213], ["O", "4b", 0.4858, 0.2043, 0.813]], "relaxed_in": "r²SCAN+U (U = 1 eV on uranium)", "starting_structure": "a measured one from the Crystallography Open Database"}, "values": {"electron_mass_mₑ": 4.7, "electron_masses_by_direction_mₑ": {"along a": 2.3, "along b": 5.4, "normal to the ab plane": "over 50"}, "electron_density_of_states_mass_mₑ": 2.7, "effective_density_of_conduction_states_at_300_K_per_cm3": 1.1e+20, "conduction_bottom_at": "zone-boundary point k = (1, 0, 0)", "distance_to_the_next_conduction_band_of_its_spin_eV": 0.15, "distance_to_the_conduction_bottom_of_the_other_spin_eV": 0.37, "hole_mass_mₑ": "over 50", "hole_masses_by_direction_mₑ": {"at 2° from a": "over 50", "along b": "over 50", "at 2° from the normal to the ab plane": "over 50"}, "hole_density_of_states_mass_mₑ": 12, "effective_density_of_valence_states_at_300_K_per_cm3": 9.8e+20, "valence_top_at": "zone-boundary point k = (1, 0, 0)", "distance_to_the_next_valence_band_of_its_spin_eV": 0.28, "distance_to_the_valence_top_of_the_other_spin_eV": 2.31}, "ground_state": {"method": "r²SCAN+U", "program": "dft", "energy_above_hull_meV_per_atom": 0, "magnetic_order": "ferromagnetic", "kind_of_order_is_decided_in_this_method": false}, "notes_on_the_results": {"notes": ["Electrons, whose edge lies at the zone-boundary point k = (1, 0, 0): 2.29 mₑ along a, 5.41 along b and 63 normal to the ab plane, with a harmonic mean of 4.71. Their density-of-states mass, that of one band with both spins which would hold as many carriers as all their valleys do, is 2.71 mₑ. At the edge's own wavevector, the next band of its spin lies 0.27 eV higher. Among the states within 0.1 eV of the edge, that vertical distance falls to about 0.15 eV. The other spin's edge lies about 0.37 eV higher.", "Holes, whose edge lies at the zone-boundary point k = (1, 0, 0): 110 mₑ at 2° from a, 220 along b and 780 at 2° from the normal to the ab plane, with a harmonic mean of 200. Their density-of-states mass, that of one band with both spins which would hold as many carriers as all their valleys do, is 11.5 mₑ. At the edge's own wavevector, the next band of its spin lies 0.31 eV lower. Among the states within 0.1 eV of the edge, that vertical distance falls to about 0.28 eV. The other spin's edge lies about 2.31 eV lower.", "The gap of these bands, 1.21 eV, is well under HSE06's, 2.40, so their edges may be other states than the real ones, or have other shapes.", "The remaining notes are on the crystal's structure and ground state.", "The crystal's relaxation began in space group C2/m with 28 atoms in the primitive cell, and didn't keep that symmetry.", "The magnetic order is undecided, since an order that lay near or below parallel spins in rougher runs has no final run on this structure."], "on_the_method": {"known_error": "We have no test on magnets or on bands as narrow as its electrons' and holes', whose masses depend strongly on the functional and the U, and whose real carriers often hop as small polarons."}}, "run_times": {"this_property": ["r²SCAN+U single point with band energies, 4 runs (28 atoms, 100 k-points, spin-polarised): from 2.5 min (bands at 34 k-points) to 6.6 min (bands at 320 k-points) on 16 vCPUs (AMD EPYC), summing to 19 min.", "BoltzTraP2, band interpolation and Boltzmann transport (28 atoms, 14 bands, 182 irreducible k-points): 4 s on 4 vCPUs (Intel Xeon).", "Together these used 5.0 vCPU-hours."]}}